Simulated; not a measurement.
{"material": "amorphous Sn₅₉Mg₂₁Si₂₀ oxide", "family": "amorphous oxide semiconductors", "design": {"base": "Sn", "second": "Mg", "second_percent": 21, "third": "Si", "third_percent": 20, "fourth": null, "fourth_percent": 0}, "nominal_atomic_percent": {"Mg": 7.53, "O": 64.16, "Si": 7.17, "Sn": 21.15}, "method": "One cell of this glass, which learned potentials quenched from the melt and DFT then relaxed. One cell's values scatter about the glass's. Springs kept the hot anions from pairing. So fast a quench leaves more disorder than a real glass has, and the composition may really crystallise or unmix. VASP then calculated the cells in r²SCAN+rVV10 at one k-point, without spin. A cell counts as relaxed if no force is over 0.15 eV/Å. A learned potential proposes how the ions follow a strain or a field, and directions in which it slides are pinned. That can leave one cell's modulus a fifth too high. The moduli are Voigt's averages, an upper bound. Neighbours are counted within 1.32 times the cation's usual distance to its three nearest anions, and their means are over the cations. The mean bond length averages each kind of bond's median. The formation energy is from the elements' crystals and molecules, whose runs had their own cutoff and k-meshes, with no correction. The electrons' responses are plain r²SCAN's. The spectrum is of independent electrons on a finer mesh, with the empty bands raised by HSE06's shift. Tauc's line is fitted where α is 30,000 to 200,000 per cm, and no gap is given where it ends well below the cells' lowest transitions. The index is at 633 nm, from ε∞ in a finite field, with that spectrum's dispersion.", "check_against_measurements": {"summary": "Against measurements on dense films and bulk glasses of oxides and oxynitrides, this method's mean error, and its root-mean-square error in a change, were: density 1% low and 5% (45 cases); Young's modulus 18% low and 21% (29 cases); index 1% high and 3% (34 cases); dielectric constant κ 3% low and 37% (76 cases); Tauc gap 13% low and 23% (31 cases, and 1 with no value). Over amorphous materials of all sorts, they were 1% high and 2% for 50 bond lengths, and 1% high and 13% for 53 coordination numbers. No formation energy or thermal conductivity was compared.", "properties": {"density": {"bar": "met", "least_change_taken_as_resolved": "12%"}, "Young's modulus": {"bar": "missed, with an error in a change of 21% (23% among films), against a bar of 11% and 64% for predicting no change", "least_change_taken_as_resolved": "26%"}, "refractive index": {"bar": "missed, with an error in a change of 4.1% among films, against a bar of 3.5% and 19% for predicting no change", "least_change_taken_as_resolved": "7%"}, "dielectric constant κ": {"bar": "missed, with an error in a change of 37% (45% among films), against a bar of 15% and 90% for predicting no change", "least_change_taken_as_resolved": "57%"}, "mean bond length": {"bar": "missed, with an error in a change of 2.7% among films, against a bar of 2% and 22% for predicting no change", "least_change_taken_as_resolved": "4%"}, "mean coordination number": {"bar": "missed, with an error in a change of 13% (15% among films), against a bar of 10% and 69% for predicting no change", "least_change_taken_as_resolved": "17%"}}}, "atoms_in_the_cell": {"Mg": 8, "O": 64, "Si": 7, "Sn": 21}, "density_g_per_cm3": 5.248, "youngs_modulus_gpa": 108.553, "mean_coordination": 5.417, "mean_bond_length_angstrom": 2.007, "formation_energy_ev_per_atom": -2.178, "static_dielectric_constant": 12.681, "refractive_index": 1.896, "tauc_gap_ev": 2.969, "bulk_modulus_gpa": 101.062, "shear_modulus_gpa": 41.088, "electronic_dielectric_constant": 3.467, "hse06_gap_between_levels_at_gamma_ev": 2.761, "failures": [], "structure_from_the_learned_potential": {"cubic_cell_side_angstrom": 10.756, "positions_angstrom": {"Mg": [[7.262, 0.069, 5.27], [4.419, 1.654, 4.751], [3.982, 3.882, 2.093], [4.061, 10.711, 7.349], [9.045, 7.539, 9.8], [1.037, 8.045, 5.355], [9.572, 2.83, 5.132], [3.178, 9.787, 10.171]], "O": [[4.473, 5.29, 7.475], [9.348, 8.535, 0.789], [4.643, 6.662, 5.317], [3.465, 2.204, 3.038], [10.425, 4.255, 0.669], [0.459, 5.026, 8.761], [0.522, 6.667, 2.633], [9.147, 1.466, 2.191], [4.406, 8.367, 0.056], [10.29, 3.898, 3.656], [0.431, 1.685, 6.479], [6.939, 7.167, 0.041], [7.041, 5.478, 5.884], [2.995, 1.002, 6.03], [1.273, 9.338, 10.315], [5.674, 8.452, 2.922], [1.112, 1.727, 1.137], [8.967, 0.958, 4.871], [0.25, 2.459, 9.404], [7.636, 3.418, 4.246], [8.359, 6.123, 8.478], [10.175, 10.607, 8.346], [5.667, 7.554, 8.242], [7.996, 3.309, 0.783], [2.451, 7.811, 3.903], [5.645, 2.274, 8.707], [1.063, 0.742, 4.168], [1.219, 9.842, 6.357], [8.459, 5.927, 1.194], [7.034, 3.158, 6.769], [7.321, 8.957, 5.887], [9.962, 4.073, 6.71], [10.435, 7.733, 8.258], [7.794, 0.822, 7.784], [2.081, 4.522, 0.004], [3.865, 10.297, 3.619], [3.059, 0.867, 9.408], [4.286, 9.089, 6.242], [4.012, 3.027, 0.096], [8.679, 0.897, 10.246], [6.076, 1.325, 1.119], [5.968, 4.01, 2.162], [0.226, 6.671, 10.679], [8.049, 9.261, 9.134], [6.028, 4.784, 9.492], [2.195, 6.719, 6.483], [1.999, 3.894, 5.85], [2.689, 3.294, 8.486], [3.76, 0.081, 1.048], [4.589, 5.651, 0.776], [3.27, 6.501, 9.482], [6.243, 0.968, 3.651], [2.563, 7.197, 1.368], [10.41, 9.031, 4.379], [10.118, 6.844, 5.623], [8.173, 9.549, 3.229], [2.93, 5.259, 3.312], [2.871, 9.071, 8.332], [8.361, 6.833, 3.408], [6.709, 9.605, 0.878], [5.673, 0.944, 6.347], [5.21, 10.357, 9.153], [5.029, 3.722, 5.058], [0.814, 9.969, 2.19]], "Si": [[1.454, 0.635, 5.787], [8.695, 0.015, 8.905], [0.61, 5.138, 10.405], [2.153, 6.594, 2.873], [6.521, 1.772, 7.459], [3.76, 6.929, 0.248], [6.627, 3.974, 5.386]], "Sn": [[6.763, 5.031, 0.616], [6.21, 8.787, 9.821], [2.054, 2.371, 10.26], [4.364, 8.429, 4.416], [4.948, 1.294, 10.263], [5.451, 10.439, 2.239], [0.927, 3.328, 7.464], [6.535, 5.786, 7.772], [2.326, 0.668, 2.517], [7.696, 8.084, 1.861], [9.904, 10.724, 3.432], [9.669, 5.31, 2.61], [10.026, 5.963, 7.361], [0.847, 9.302, 8.318], [3.775, 7.49, 7.424], [8.714, 8.135, 4.885], [3.952, 4.559, 9.383], [0.513, 8.326, 1.071], [9.772, 2.277, 0.394], [3.439, 5.09, 5.479], [7.228, 2.386, 2.473]]}}, "structure_relaxed_by_dft": {"cubic_cell_side_angstrom": 10.733, "positions_angstrom": {"Mg": [[7.217, 0.076, 5.186], [4.424, 1.67, 4.736], [3.973, 3.885, 2.081], [4.069, 10.69, 7.33], [9.021, 7.503, 9.797], [1.037, 8.033, 5.329], [9.575, 2.823, 5.12], [3.148, 9.754, 10.159]], "O": [[4.473, 5.245, 7.427], [9.309, 8.5, 0.814], [4.637, 6.637, 5.295], [3.468, 2.203, 3.021], [10.404, 4.233, 0.687], [0.469, 5.018, 8.746], [0.519, 6.667, 2.648], [9.145, 1.53, 2.229], [4.395, 8.338, 0.035], [10.354, 3.927, 3.697], [0.433, 1.678, 6.472], [6.952, 7.143, 0.032], [7.05, 5.502, 5.846], [3.01, 1.011, 6.016], [1.242, 9.32, 10.303], [5.671, 8.412, 2.891], [1.11, 1.723, 1.142], [8.937, 0.961, 4.889], [0.228, 2.452, 9.378], [7.655, 3.432, 4.218], [8.344, 6.091, 8.459], [10.142, 10.578, 8.262], [5.66, 7.521, 8.209], [7.945, 3.268, 0.683], [2.467, 7.807, 3.886], [5.527, 2.298, 8.645], [1.063, 0.758, 4.165], [1.242, 9.82, 6.339], [8.437, 5.876, 1.229], [7.007, 3.197, 6.76], [7.209, 8.945, 5.828], [9.931, 4.067, 6.694], [10.405, 7.716, 8.252], [7.764, 0.918, 7.926], [2.079, 4.506, 0.011], [3.869, 10.272, 3.611], [3.019, 0.847, 9.39], [4.256, 9.063, 6.235], [4.005, 3.018, 0.093], [8.792, 0.757, 10.344], [6.066, 1.318, 1.092], [5.966, 4.004, 2.163], [0.207, 6.656, 10.667], [8.034, 9.23, 9.1], [6.024, 4.762, 9.463], [2.177, 6.692, 6.461], [1.988, 3.869, 5.829], [2.674, 3.271, 8.457], [3.74, 0.071, 1.04], [4.605, 5.641, 0.8], [3.289, 6.444, 9.448], [6.215, 0.99, 3.624], [2.552, 7.172, 1.348], [10.365, 9.027, 4.396], [10.083, 6.84, 5.614], [8.135, 9.574, 3.222], [2.93, 5.247, 3.298], [2.858, 9.024, 8.336], [8.332, 6.842, 3.417], [6.678, 9.587, 0.857], [5.704, 0.944, 6.325], [5.191, 10.336, 9.116], [5.038, 3.722, 5.017], [0.803, 9.955, 2.199]], "Si": [[1.465, 0.638, 5.778], [8.698, 0.007, 8.926], [0.604, 5.122, 10.397], [2.156, 6.587, 2.863], [6.502, 1.803, 7.453], [3.757, 6.892, 0.238], [6.634, 3.994, 5.348]], "Sn": [[6.751, 5.018, 0.605], [6.195, 8.758, 9.783], [2.036, 2.37, 10.237], [4.391, 8.41, 4.412], [4.918, 1.284, 10.229], [5.432, 10.422, 2.22], [0.914, 3.322, 7.45], [6.525, 5.753, 7.742], [2.315, 0.673, 2.515], [7.654, 8.084, 1.875], [9.878, 10.719, 3.437], [9.645, 5.311, 2.663], [10.018, 5.952, 7.35], [0.843, 9.281, 8.302], [3.76, 7.459, 7.409], [8.669, 8.128, 4.903], [3.97, 4.504, 9.322], [0.497, 8.308, 1.089], [9.762, 2.276, 0.403], [3.427, 5.066, 5.453], [7.215, 2.39, 2.442]]}}, "run_times": ["melt and quench on the learned potential PET-MAD-S 1.6 (with VASP's single points, to correct its pressure), 6 runs (98 to 100 atoms): 1,893 to 3,497 s each on 16 vCPUs (AMD EPYC, Intel Xeon).", "r²SCAN+rVV10 relaxation in VASP, 6 runs (98 to 100 atoms): 267 to 1,116 s each on 16 vCPUs (AMD EPYC, Intel Xeon).", "r²SCAN response to a field in VASP, 4 runs (98 to 100 atoms): 1,711 to 2,300 s each on 16 vCPUs (AMD EPYC, Intel Xeon).", "r²SCAN+rVV10 force constants in VASP, 4 runs (98 to 100 atoms): 704 to 1,062 s each on 16 vCPUs (AMD EPYC).", "r²SCAN+rVV10 elastic constants in VASP, 6 runs (98 to 100 atoms): 780 to 2,091 s each on 16 vCPUs (AMD EPYC, Intel Xeon).", "HSE06 levels in VASP, 4 runs (98 to 100 atoms): 190 to 316 s each on 16 vCPUs (AMD EPYC).", "r²SCAN optical spectrum in VASP, 4 runs (98 to 100 atoms): 877 to 1,789 s each on 16 vCPUs (AMD EPYC, Intel Xeon)."]}